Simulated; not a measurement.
{"formula": "Li2GeV2SiO10", "space_group": "Pm", "property": "spin–orbit splittings at the band edges", "method": {"name": "r²SCAN with spin–orbit coupling", "program": "dft", "known_error": "In our tests on 11 semiconductors with no atom heavier than tellurium, r²SCAN's split-off energies were typically 5% under the measured ones (in Carrier and Wei, arXiv:cond-mat/0403409), while its gaps are usually too narrow, and its spin splittings have had only one test against measurement (Sakano et al., arXiv:1205.3005)."}, "notes": ["The bands, and so the gap, were made self-consistent with spin–orbit coupling, with no atom moved.", "Coordinates of k are in the reciprocal axes of the conventional cell.", "The remaining notes are on the crystal's structure and ground state.", "In our tests on thirteen oxides of pentavalent V, the gap in r²SCAN was from 13% narrower than the measured one to 30% wider, and more often wider."], "caution": "The crystal's structure or ground state is in some doubt; see the notes after the results.", "structure": {"cell": {"a": 4.655, "b": 6.237, "c": 6.427, "beta": 94.14}, "sites": [["Li", "2c", 0, 0.2583, 0], ["Ge", "1a", 0.4834, 0, 0.7447], ["V", "1a", 0.6084, 0, 0.2417], ["V", "1b", 0.3941, 0.5, 0.7382], ["Si", "1b", 0.5184, 0.5, 0.2379], ["O", "1a", 0.2666, 0, 0.1927], ["O", "1a", 0.6658, 0, 0.5175], ["O", "1a", 0.7443, 0, 0.9526], ["O", "1b", 0.2722, 0.5, 0.0467], ["O", "1b", 0.3705, 0.5, 0.461], ["O", "1b", 0.7341, 0.5, 0.7995], ["O", "2c", 0.2585, 0.2247, 0.757], ["O", "2c", 0.7207, 0.2866, 0.225]], "relaxed_in": "r²SCAN", "starting_structure": "a calculated one from the Alexandria database"}, "values": {"r²SCAN_gap_without_the_coupling_eV": 2.37, "r²SCAN_gap_with_the_coupling_eV": 2.37, "valence_top_at": "Γ", "conduction_bottom_at": "zone-boundary point k = (0, 0.5, 0.5)", "valence_spin_splitting_meV": 0, "valence_spin_splitting_coefficient_α_eV_Å": "under 0.05", "conduction_spin_splitting_meV": 0, "conduction_spin_splitting_coefficient_α_eV_Å": "under 0.05"}, "ground_state": {"method": "r²SCAN", "program": "dft", "energy_above_hull_meV_per_atom": 51, "magnetic_order": "none"}, "notes_on_the_results": {"notes": ["Without the coupling, neither edge is a threefold level that lies clear of the other bands, so no split-off energy is given.", "Spins at the valence edge: the band's two branches lie within 1 meV of each other. Near Γ they have no splitting that is linear in k, or one with a coefficient under 0.05 eV Å.", "Spins at the conduction edge: the band's two branches lie within 1 meV of each other. Near the zone-boundary point k = (0, 0.5, 0.5) they have no splitting that is linear in k, or one with a coefficient under 0.05 eV Å. The fit gives about 0.028, which is too small to be resolved here.", "The remaining notes are on the crystal's structure and ground state.", "Learned potentials relaxed some other structures of this formula and put them higher, and DFT didn't calculate them, so one may still be lower."]}, "run_times": {"this_property": ["r²SCAN+SOC single point with band energies (16 atoms, 48 k-points, with a search for the band edges over many further k-points): 57 s on 16 vCPUs (Intel Xeon)."]}}